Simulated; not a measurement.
{"formula": "La3YO6", "space_group": "R-3", "property": "Seebeck coefficient against doping and temperature", "of": {"carriers": "holes"}, "method": {"name": "Boltzmann equation at a constant relaxation time, on r²SCAN's bands with spin–orbit coupling", "program": "The DFT code and BoltzTraP2 26.3.1"}, "notes": ["BoltzTraP2 interpolated the bands from 52 k-points that symmetry leaves distinct, and misses further points near the edges by about 4 meV.", "Each mass is that of one parabolic band with as many holes and the same conductivity or Seebeck coefficient.", "The values without an axis are for grains of all orientations side by side.", "While one sign of carrier conducts, the coefficient depends on how the relaxation time changes with energy, and not on its length. The second set of values has scattering in proportion to the density of states, which in doped crystals missed measurements by more, nearly always falling short, and sometimes had the wrong sign.", "Doping only moves the Fermi level in the static crystal's bands, which is crude at 10²¹ per cm³. Phonon drag and polarons are left out, and whether the crystal can be so doped or so heated isn't calculated.", "The remaining notes are on the crystal's structure and ground state.", "The gap in r²SCAN is typically 20 to 30% too narrow, by our tests."], "caution": "Some of these results are doubtful; see the notes after them.", "structure": {"cell": {"a": 10.145, "c": 11.787}, "sites": [["La", "18f", 0.0384, 0.2661, 0.2089], ["Y", "3a", 0, 0, 0], ["Y", "3b", 0, 0, 0.5], ["O", "18f", 0.0274, 0.1845, 0.8776], ["O", "18f", 0.0303, 0.2121, 0.4056]], "relaxed_in": "r²SCAN", "starting_structure": "a calculated one from the Alexandria database"}, "values": {"net_doping_per_cm3": [1e+18, 1e+19, 1e+20, 1e+21], "seebeck_coefficient_microvolt_per_K": {"300 K": [785, 587, 389, 190], "600 K": [837, 638, 440, 241], "900 K": [870, 672, 473, 275]}, "seebeck_coefficient_with_scattering_by_density_of_states_microvolt_per_K": {"300 K": [760, 562, 365, 175], "600 K": [841, 642, 444, 248], "900 K": [878, 680, 482, 284]}, "seebeck_coefficient_by_axis_microvolt_per_K": {"a": {"300 K": [783, 585, 386, 187], "600 K": [831, 633, 434, 235], "900 K": [865, 666, 468, 269]}, "c": {"300 K": [794, 595, 397, 198], "600 K": [854, 656, 457, 260], "900 K": [886, 688, 490, 292]}}, "conductivity_over_relaxation_time_1e18_per_ohm_m_s": {"300 K": [0.0026, 0.026, 0.26, 2.3], "600 K": [0.0015, 0.015, 0.15, 1.4], "900 K": [0.0011, 0.011, 0.11, 1.1]}, "conductivity_over_relaxation_time_by_axis_1e18_per_ohm_m_s": {"a": {"300 K": [0.0031, 0.031, 0.3, 2.7], "600 K": [0.0017, 0.017, 0.17, 1.6], "900 K": [0.0013, 0.013, 0.12, 1.2]}, "c": {"300 K": [0.0016, 0.016, 0.16, 1.5], "600 K": [0.0011, 0.011, 0.1, 1.0], "900 K": [0.00085, 0.0085, 0.085, 0.83]}}, "fermi_level_below_the_valence_band_top_eV": {"300 K": [-0.2, -0.14, -0.08, -0.01], "600 K": [-0.43, -0.31, -0.2, -0.07], "900 K": [-0.68, -0.5, -0.33, -0.14]}, "conductivity_mass_in_electron_masses": {"300 K": [11, 11, 11, 12], "600 K": [19, 19, 19, 20], "900 K": [25, 25, 25, 26]}, "seebeck_mass_in_electron_masses": {"300 K": [9.6, 9.6, 9.5, 8.8], "600 K": [7.1, 7.1, 7.1, 6.8], "900 K": [6.2, 6.2, 6.1, 6.0]}, "highest_power_factor_over_relaxation_time_1e10_W_per_m_K2_s": {"300 K": 8.3, "600 K": 8.1, "900 K": 8.1}, "doping_at_that_power_factor_per_cm3": {"300 K": 9e+20, "600 K": 1e+21, "900 K": 1e+21}, "seebeck_coefficient_at_that_power_factor_microvolt_per_K": {"300 K": 196, "600 K": 241, "900 K": 275}, "gap_of_these_bands_eV": 4.3}, "ground_state": {"method": "r²SCAN", "program": "dft", "energy_above_hull_meV_per_atom": 4, "magnetic_order": "none"}, "notes_on_the_results": {"notes": ["The holes are so heavy that they may hop rather than move in bands, which the calculation assumes.", "The bands have a gap of 4.30 eV, against a gap of 4.32 eV without spin–orbit coupling. r²SCAN puts empty f bands too low and filled ones too high, so these results would be unreliable if the narrow f bands of La lay near a band edge, which this calculation doesn't tell.", "Within 0.3 eV of their top, the valence bands have maxima at a point near k = (0.08, 0.3, 0.28) (6 valleys), at a point near k = (0, 0, 0.95) (2 valleys, 0.04 eV lower), at a point near k = (0.13, 0.1, 0.03) (one valley, 0.05 eV lower), at Γ (one valley, 0.11 eV lower) and further off at other points. Here k is in the reciprocal axes of the conventional cell. Valleys with a barrier of under 15 meV between them count as one.", "The highest power factor is sought among the dopings of 10¹⁷ to 10²¹ per cm³ that give the coefficient the carriers' own sign, and leave the Fermi level within 0.5 eV of the gap. At 600 and 900 K it is still rising at one of those limits.", "The remaining notes are on the crystal's structure and ground state.", "Learned potentials relaxed some other structures of this formula and put them higher, and DFT didn't calculate them, so one may still be lower."], "on_the_method": {"known_error": "In our only tests with gaps over 1 eV in r²SCAN, on three oxides and TiCoSb, whose gaps reach 2.2 eV, it fell short of all 14 measured coefficients, typically by a third."}}, "run_times": {"this_property": ["r²SCAN+SOC single point with band energies, 3 runs (20 atoms, 32 k-points): from 22 s (bands at 15 k-points) to 39 s (bands at 47 k-points) on 16 vCPUs (AMD EPYC), summing to 85 s.", "BoltzTraP2, band interpolation and Boltzmann transport (20 atoms, 27 bands, 52 irreducible k-points): 8 s on 4 vCPUs (AMD EPYC).", "BoltzTraP2, band interpolation and search for valleys (20 atoms, 27 bands, 52 irreducible k-points): 3 s on 4 vCPUs (AMD EPYC).", "Together these used 23 vCPU-minutes."]}}